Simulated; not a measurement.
{"property": "adsorption energy", "adsorbate": "O", "adsorbate_name": "oxygen atom", "adsorbate_formula": "O", "surface": "Co(0001), with a full layer of H in fcc hollows", "series": ["Adsorption of single atoms on Co(0001), with a full layer of H in fcc hollows, changing the element", "Adsorption of OHx on Co(0001), with a full layer of H in fcc hollows, changing the number of H"], "definition": "The energy of the slab with one adsorbate, less those of the relaxed clean slab and the free adsorbate, so that a negative one means binding. It has no zero-point, thermal or spin–orbit term.", "method": "Plane-wave PAW DFT, with a dipole correction and Gaussian smearing of 0.2 eV, extrapolated to none. r²SCAN+rVV10 relaxed the slabs at a cutoff of 570 eV with a shifted 2×2 mesh, and their energies are single points with a shifted 3×3 mesh. rev-vdW-DF2, vdW-DF2 and RPBE each relaxed the lowest structure and its references again, with no search of its own (so a looser form may be lower in it) and with the slab scaled to its own lattice, at 510 eV (570 for vdW-DF2). The free adsorbate is in a box, at Γ with 0.01 eV of smearing. The DFT code's cutoffs are the middle of a smooth edge, and its single points have its search for lower electronic states. Its runs with the adsorbate are spin-polarised, with a free moment.", "slab": "The slab was cut from the bulk crystal, with 4 atomic layers. The lowest 2 are held at the bulk's places. Its cell has 64 Co and 16 H, and one adsorbate on one side, which is 1.19 per nm².", "search": "The learned potential PET-MAD with D3 and another learned potential proposed poses from 128 starts and 8 further moves. DFT took a few steps in 6 trials, and went on to relax 2. The search didn't look for reactions with the surface or for sites beneath it, which may lie lower. Starts were put in contact, so a barrier may lie between the gas and a structure here.", "known_errors": "This sort of face wasn't checked against measurements. On others r²SCAN+rVV10 mostly bound small adsorbates too strongly, with mean errors of 23% for atoms, radicals and CO on bare metals, 31% for other molecules there and 41% on bare conducting compounds. Against the RPA on its own structures, on Cu, Ru, Mo and TiN, r²SCAN+rVV10 bound molecules more strongly by 0.42 eV on average (44%, in 38 cases), and atoms and radicals by 0.45 eV (12%, in 17). rev-vdW-DF2 did so by 21% and 13%. In 70 random cases, two searches that were at least as thorough as this one differed by over 0.05 eV in five (by up to 1.2 eV, or about 50%), and in a sixth only one of them found a minimum with the molecule whole. So a lower structure is missed in a few per cent or more. In 25 cases, 1.3 to 2 times the area moved the energy by 0.02 eV on average (1%), and 0.19 at most. On ten metallic faces two more held layers moved CO's and O's energies by 0.06 eV on average (2%), and by 0.13 at most.", "adsorption_energy_eV": {"r²SCAN+rVV10": -4.01, "rev-vdW-DF2": -4.46, "vdW-DF2": -3.85, "RPBE": -3.8}, "the_same_from_half_of_O2_eV": {"r²SCAN+rVV10": -1.18, "rev-vdW-DF2": -1.38, "vdW-DF2": -1.16, "RPBE": -0.9}, "lower_product_from_another_start": {"about": "So in r²SCAN+rVV10 the whole adsorbate is at best metastable. The barrier to this wasn't calculated and may be high, and other products may lie lower.", "binding": "It has become OH (with H from the slab, bonded to the surface's Co). Within the slab 3 Co–H bonds opened.", "energy_from_the_same_zero_eV": {"r²SCAN+rVV10": -5.04, "rev-vdW-DF2": -4.95, "vdW-DF2": -4.69, "RPBE": -4.42}}, "in_r²SCAN+rVV10": {"geometry": {"about": "A bond here is a distance within 0.4 Å of the sum of two covalent radii, or 0.3 Å with H.", "binding": "It is bonded to 3 Co of the surface, in a hollow with no atom of the next layer beneath it. Within the slab 2 Co–H bonds opened and 5 Co–H bonds formed.", "bonds_to_the_surface": {"adsorbate O to surface Co (which had 3 H among its neighbours)": {"ang": [1.85, 1.85, 1.85], "bond_index_ICOBI": [0.42, 0.4, 0.4]}}, "height_of_its_lowest_O_over_the_outermost_Co_ang": 1.25, "largest_move_in_the_slab_but_for_H_ang": {"Co": 0.1}, "shortest_distance_to_its_periodic_images_ang": 9.85}, "parts_of_the_energy_eV": {"straining_the_slab": 0.96, "joining_the_two_in_those_shapes": -4.97}, "rVV10's_term_within_the_whole_eV": -0.13, "bader_charges_e": {"net_on_the_adsorbate's_atoms": -0.93, "at_its_closest_bonds_before_and_after": {"surface Co (which had 3 H among its neighbours)": [0.28, 0.47]}}, "work_function_clean_and_covered_eV": [4.83, 5.06], "d_band_centre_of_the_clean_site_from_the_fermi_level_eV": {"Co": -2.04}, "moments_muB": {"free_adsorbate": 2.0, "clean_slab": 113.7, "slab_with_the_adsorbate": 112.31, "of_which_on_the_adsorbate_by_hirshfeld": 0.19, "sum_of_the_slab's_atoms'_sizes_clean_and_covered": [113.7, 112.3]}, "vibrations": {"about": "Harmonic and unscaled. The slab is fixed but for atoms bonded to the adsorbate (unless 6.5 or more times as heavy as their partner), so some modes are partly the slab's. The zero-point change is with all of it fixed. The adsorbed list has only modes with over 12% of their kinetic energy on the adsorbate. Modes against the surface are rough, and those under 100 cm⁻¹ aren't listed.", "adsorbed_per_cm": [546], "change_of_zero_point_energy_on_adsorption_eV": 0.08}, "structure": {"about": "In Å, from the slab's nearest atom, with z along the outward normal.", "cell_ang": [[9.853, 0.0, 0.0], [-4.927, 8.533, 0.0], [0.0, 0.0, 24.0]], "adsorbate": ["O 1.24 -0.73 1.16"], "nearest_atoms_of_the_slab": ["Co 0.00 0.00 0.00", "Co 1.22 -2.14 -0.03", "Co 2.46 0.00 -0.02", "H 2.50 -2.87 0.79", "H 3.73 -0.74 0.80", "H -0.04 -2.88 0.80", "H -1.27 -0.74 0.80", "H 2.47 1.47 0.83", "H -0.01 1.48 0.88", "Co 3.73 -2.16 -0.14", "Co 1.24 2.18 -0.09", "Co -1.27 -2.16 -0.15", "H -0.02 1.38 -1.13", "Co 2.46 -1.43 -2.08", "Co 0.00 -1.44 -2.08", "Co 1.27 0.68 -2.11"]}}, "as_the_other_functionals_relaxed_it": {"rev-vdW-DF2": {"lattice_longer_by_percent": 0.4, "bond_from_its_O_to_Co_ang": 1.82}, "vdW-DF2": {"lattice_longer_by_percent": 3.6, "binding": "It is bonded to 3 Co of the surface, in a hollow with no atom of the next layer beneath it. Within the slab 2 Co–H bonds opened and 3 Co–H bonds formed.", "bond_from_its_O_to_Co_ang": 1.85}, "RPBE": {"lattice_longer_by_percent": 2.0, "bond_from_its_O_to_Co_ang": 1.84}}, "orbital_levels_from_the_vacuum_eV": {"about": "An empty level within 1.2 eV of the vacuum is left out.", "r²SCAN+rVV10": {"free_adsorbate": {"highest_filled": -7.89, "lowest_empty": -5.43}}}, "runs_below": "They are those on the slab with its adsorbate, and any that ran out of memory. The references' had like inputs, and are left out with their warnings. The first steps were stopped after six on purpose, which the DFT code can call a failure.", "run_times": ["relaxations with a learned potential, and not DFT (81 atoms): 4 s on one shared H100.", "search for poses with the learned potential PET-MAD-S 1.6.0 and D3 (81 atoms): 338 s on 16 vCPUs (AMD EPYC).", "r²SCAN+rVV10 first steps from several poses in the DFT code, 2 runs (81 atoms): 575 to 834 s each on 8 vCPUs (AMD EPYC).", "r²SCAN+rVV10 forces at displaced structures, for vibrations, in the DFT code (81 atoms): 8,884 s on 8 vCPUs (Intel Xeon).", "r²SCAN+rVV10 single point, 2 runs (81 atoms): 299 to 556 s each on 16 vCPUs (AMD EPYC).", "rev-vdW-DF2 relaxation, 2 runs (81 atoms): 143 to 167 s each on 8 vCPUs (AMD EPYC, Intel Xeon).", "rev-vdW-DF2 single point, 2 runs (81 atoms): 213 to 379 s each on 16 vCPUs (AMD EPYC, Intel Xeon).", "vdW-DF2 relaxation, 2 runs (81 atoms): 156 to 301 s each on 8 vCPUs (AMD EPYC, Intel Xeon).", "vdW-DF2 single point, 2 runs (81 atoms): 176 to 302 s each on 16 vCPUs (AMD EPYC, Intel Xeon).", "RPBE relaxation, 2 runs (81 atoms): 129 s each on 8 vCPUs (AMD EPYC).", "RPBE single point, 2 runs (81 atoms): 140 to 274 s each on 16 vCPUs (AMD EPYC, Intel Xeon)."]}